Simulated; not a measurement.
{"formula": "DySI", "space_group": "Pmmn", "property": "effective masses", "method": {"name": "r²SCAN+rVV10 without spin–orbit coupling or phonons, as the bare bands' conductivity masses, averaged over each edge's carriers at 300 K", "program": "Our DFT code and BoltzTraP2 26.3.1", "known_error": "We have no test with 4f electrons in the core, and in our tests against HSE06 with spin–orbit coupling, r²SCAN's mean masses were 8% off for the electrons of 12 semiconductors and 13% off for the holes of nine, which were mostly too light."}, "notes": ["The layers lie in the ab plane.", "A carrier's mass is the harmonic mean over directions.", "The distance to the next band is the least at one k-point, among the states within 0.1 eV of the edge.", "Spin–orbit coupling on its heavy atoms can change the masses markedly.", "Real 4f levels, which are left out, can lie within the gap, and then take the place of a band edge.", "Coordinates of k are in the reciprocal axes of the conventional cell.", "The remaining notes are on the crystal's structure and ground state.", "Dy is calculated as trivalent, with its 4f electrons held in the core, so their moment and levels are left out. Its PAW file is pslibrary's, regenerated with an added f projector that was set by agreement with VASP.", "The gap in r²SCAN+rVV10 is usually too narrow, but the 4f levels that are left out, above all Pr's and Tb's, can really lie inside a wide gap, and make the real one narrower still.", "With spin–orbit coupling a gap in r²SCAN+rVV10 is usually too narrow, so it needn't be nearer the real one than the gap without.", "The ground state's values with spin–orbit coupling are our DFT code's without it, plus the changes that VASP finds in r²SCAN, since our DFT code can't add it with our PAW files that hold 4f electrons in the core."], "caution": "The crystal's structure or ground state is in some doubt; see the notes after the results.", "structure": {"origin_choice": 2, "cell": {"a": 4.158, "b": 5.33, "c": 9.15}, "sites": [["Dy", "2a", 0.25, 0.25, 0.1219], ["S", "2b", 0.25, 0.75, 0.0717], ["I", "2b", 0.25, 0.75, 0.6379]], "relaxed_in": "r²SCAN+rVV10", "starting_structure": "a calculated one from the Materials Project"}, "values": {"electron_mass_mₑ": 0.94, "electron_masses_by_direction_mₑ": {"along a": 0.54, "along b": 1.2, "along c": 1.9}, "electron_mass_within_layers_mₑ": 0.75, "electron_density_of_states_mass_mₑ": 1.3, "effective_density_of_conduction_states_at_300_K_per_cm3": 3.6e+19, "conduction_bottom_at": "Γ", "distance_to_the_next_conduction_band_eV": 0.14, "hole_mass_mₑ": 0.93, "hole_masses_by_direction_mₑ": {"along c": 0.77, "along a": 0.88, "along b": 1.3}, "hole_mass_within_layers_mₑ": 1.1, "hole_density_of_states_mass_mₑ": 1.9, "effective_density_of_valence_states_at_300_K_per_cm3": 6.7e+19, "valence_top_at": "near k = (0, 0.38, 0.5)", "distance_to_the_next_valence_band_eV": 0.0}, "ground_state": {"method": "r²SCAN+rVV10", "program": "our DFT code", "energy_above_hull_meV_per_atom": 0, "magnetic_order_without_4f_moments": "none"}, "notes_on_the_results": {"notes": ["The valence band comes within 0.02 eV of its top at Γ too.", "The remaining notes are on the crystal's structure and ground state.", "The ground state's band edges weren't searched for again with spin–orbit coupling, so its gap with that may be too wide."]}, "run_times": {"this_property": ["Our DFT code, r²SCAN+rVV10 single point with band energies, 2 runs (6 atoms, 48 k-points): 6 s (bands at 1 k-point) and 9 s (bands at 56 k-points) on 4 vCPUs (AMD EPYC).", "Our DFT code, r²SCAN+rVV10 single point with band energies, 5 runs (6 atoms, 48 k-points): from 6 s (bands at 256 k-points) to 8 s (bands at 274 k-points) on 16 vCPUs, summing to 35 s.", "BoltzTraP2, band interpolation and Boltzmann transport (6 atoms, 6 bands, 765 irreducible k-points): 24 s on 4 vCPUs (Intel Xeon).", "Together these used 12 vCPU-minutes."]}}